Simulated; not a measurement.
{"formula": "Ca4Ag3Au", "space_group": "Pmm2", "property": "Mössbauer parameters", "of": {"nucleus": "197Au"}, "method": {"name": "r²SCAN", "program": "dft", "known_error": "Those of linear gold(I) were 11 to 38% too small, and those of square-planar gold(III) up to 1.9 mm/s off, most of all where the measured one is near zero."}, "notes": ["Spin–orbit coupling is left out, which can move the gradients at and beside Au. In our tests it moved some heavy elements' by next to nothing, and Bi's in Bi₂Se₃ by over half.", "The line was fitted to shifts from −1.47 to +2.45 mm/s, so one outside that range may be further off."], "structure": {"cell": {"a": 4.062, "b": 4.627, "c": 11.209}, "sites": [["Ca", "1a", 0, 0, 0], ["Ca", "1b", 0, 0.5, 0.2754], ["Ca", "1c", 0.5, 0, 0.4979], ["Ca", "1d", 0.5, 0.5, 0.7862], ["Ag", "1a", 0, 0, 0.7137], ["Ag", "1b", 0, 0.5, 0.5666], ["Ag", "1c", 0.5, 0, 0.2149], ["Au", "1d", 0.5, 0.5, 0.0626]], "relaxed_in": "r²SCAN", "starting_structure": "a calculated one from the Open Quantum Materials Database"}, "values": {"sites": {"Au": {"isomer_shift_mm_per_s": null, "quadrupole_splitting_mm_per_s": 1.4, "Vzz_1e21_V_per_m2": 12.2, "asymmetry": 0.73, "Vzz_axis": "along a"}}}, "ground_state": {"method": "r²SCAN", "program": "dft", "energy_above_hull_meV_per_atom": 1, "magnetic_order": "none"}, "notes_on_the_results": {"notes": ["The parameters are for atoms at rest. Velocities are for the γ ray of 77.3 keV. The splitting has the sign of eQVzz, for the ground level's tabulated quadrupole moment Q of +547 mb (Stone, IAEA, INDC(NDS)-0833, 2021).", "At Au the isomer shift comes out as +6.44 mm/s.", "By Löwdin's projections in the DFT code, Au's d orbitals hold 9.72 electrons, and dxy + dx²−y² − (dxz + dyz)/2 − dz² is −0.01, with z along the axis of Vzz. These counts move charge from anions to cations, so they compare only between sites with like neighbours, and to about 0.03 electron. A positive imbalance makes Vzz more positive, but uneven p orbitals, which aren't counted, often outweigh it.", "The isomer shift is against a source in Pt, from the density at the nucleus by a straight line that is fitted to the measured shifts of 12 sites. It misses those by nearly a fifth of their range, so the shift isn't given as a value."]}, "run_times": {"this_property": ["r²SCAN single point with electric field gradients (8 atoms, 1,800 k-points): 4.5 min on 4 vCPUs (Intel Xeon).", "r²SCAN single point with electric field gradients on a coarser k-mesh as a check (8 atoms, 880 k-points): 78 s on 4 vCPUs (Intel Xeon).", "r²SCAN single point (8 atoms, 432 k-points): 52 s on 4 vCPUs (AMD EPYC).", "Together these used 27 vCPU-minutes."]}}